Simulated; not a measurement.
{"formula": "Ag2SiTe3", "space_group": "Cmc2_1", "property": "effective masses", "method": {"name": "r²SCAN+rVV10 without spin–orbit coupling or phonons, as the bare bands' conductivity masses, averaged over each edge's carriers at 300 K", "program": "The DFT code and BoltzTraP2 26.3.1", "known_error": "In our tests against HSE06 with spin–orbit coupling, r²SCAN's mean masses were 8% off for the electrons of 12 semiconductors and 13% off for the holes of nine, which were mostly too light."}, "notes": ["A carrier's mass is the harmonic mean over directions.", "The distance to the next band is the least at one k-point, among the states within 0.1 eV of the edge.", "Spin–orbit coupling on its heavy atoms can change the masses markedly.", "Coordinates of k are in the reciprocal axes of the conventional cell.", "The remaining notes are on the crystal's structure and ground state.", "r²SCAN+rVV10 puts Cu's and Ag's filled d levels too high, so such a compound's gap is typically 0.6 to 1.1 eV too narrow, and can close."], "structure": {"cell": {"a": 13.09, "b": 7.636, "c": 7.179}, "sites": [["Ag", "8b", 0.159, 0.1581, 0], ["Si", "4a", 0, 0.3399, 0.472], ["Te", "4a", 0, 0.3473, 0.8393], ["Te", "8b", 0.1593, 0.186, 0.3817]], "relaxed_in": "r²SCAN+rVV10", "starting_structure": "a calculated one from the Alexandria database"}, "values": {"electron_mass_mₑ": 0.34, "electron_masses_by_direction_mₑ": {"along c": 0.24, "along a": 0.37, "along b": 0.53}, "electron_density_of_states_mass_mₑ": 0.37, "effective_density_of_conduction_states_at_300_K_per_cm3": 5.6e+18, "conduction_bottom_at": "Γ", "distance_to_the_next_conduction_band_eV": 0.3, "hole_mass_mₑ": 0.58, "hole_masses_by_direction_mₑ": {"along a": 0.4, "along b": 0.71, "along c": 0.79}, "hole_density_of_states_mass_mₑ": 0.95, "effective_density_of_valence_states_at_300_K_per_cm3": 2.3e+19, "valence_top_at": "near k = (1, 0.27, 0)", "distance_to_the_next_valence_band_eV": 0.06}, "ground_state": {"method": "r²SCAN+rVV10", "program": "dft", "energy_above_hull_meV_per_atom": 22, "magnetic_order": "none"}, "notes_on_the_results": {"notes": ["The remaining notes are on the crystal's structure and ground state.", "Another structure of this formula, one built by analogy with a form of Ag₂SiS₃, in space group P2_1/c, lies 7 meV per atom below the crystal."]}, "run_times": {"this_property": ["r²SCAN+rVV10 single point with band energies, 6 runs (12 atoms, 72 k-points): from 13 s (bands at 36 k-points) to 51 s (bands at 320 k-points) on 16 vCPUs (AMD EPYC), summing to 3.4 min.", "r²SCAN+rVV10 single point with band energies (12 atoms, 72 k-points, bands at 1 k-point): 16 s on 4 vCPUs (AMD EPYC).", "BoltzTraP2, band interpolation and Boltzmann transport (12 atoms, 5 bands, 670 irreducible k-points): 18 s on 4 vCPUs (AMD EPYC).", "Together these used 56 vCPU-minutes."]}}